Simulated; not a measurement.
{"formula": "KMnCl2F", "space_group": "P4/mmm", "property": "refractive index and optical absorption", "method": {"name": "r²SCAN+U by independent particles, moved to HSE06's gap, without excitons, local fields, phonons or spin–orbit coupling", "program": "dft", "known_error": "We have no test on magnets, and in our tests on 54 other crystals with direct gaps over 1.2 eV, it missed the refractive index measured below the gap by 3% on average."}, "notes": ["In a magnet one shift for all transitions is crude, and those within an ion's own shell, which colour many such crystals, are missing.", "The onsets share the error of HSE06's gap. We have no test on such salts of divalent manganese, and in our tests on ten ionic halides without moments, to which it gave 4 to 6 eV, HSE06 was 1.1 to 2.6 eV narrower than the measured band gap.", "The remaining notes are on the crystal's structure and ground state.", "In our tests on five chlorides and bromides, the gap in r²SCAN with a U was up to 1.5 eV too narrow. We have tested no fluoride, whose gap may be several eV too narrow.", "r²SCAN+U can choose the wrong magnetic order, or give one to a crystal that really has none."], "structure": {"cell": {"a": 5.158, "c": 4.075}, "sites": [["K", "1a", 0, 0, 0], ["Mn", "1d", 0.5, 0.5, 0.5], ["Cl", "2e", 0, 0.5, 0.5], ["F", "1c", 0.5, 0.5, 0]], "relaxed_in": "r²SCAN+U (U = 1.7 eV on Mn)", "starting_structure": "a calculated one, made by putting other elements into a structure from the Materials Project or the Crystallography Open Database and relaxing it with the learned potential PET-OMat"}, "values": {"refractive_index_at_long_wavelengths": 1.66, "electronic_permittivity": 2.76, "refractive_index_at_589_nm": 1.68, "refractive_index_at_589_nm_by_polarisation": {"across c": 1.71, "along c": 1.62}, "birefringence_at_long_wavelengths": 0.084, "birefringence_at_589_nm": 0.092, "abbe_number": 45, "onset_of_direct_absorption_at_1_per_μm_eV": 5.94, "onset_above_band_gap_eV": 0.46, "onset_of_direct_absorption_at_10_per_μm_eV": 6.2, "direct_absorption_at_589_nm_per_μm": 0, "efficiency_of_an_ideal_solar_cell_0.5_μm_thick_by_direct_absorption_percent": 0.0}, "ground_state": {"method": "r²SCAN+U", "program": "dft", "energy_above_hull_meV_per_atom": 11, "magnetic_order": "antiferromagnetic"}, "notes_on_the_results": {"notes": ["Every transition is moved up by 0.84 eV, which makes the least direct gap 5.64 eV, as in HSE06. The band gap in HSE06 is 5.47 eV, and without phonons nothing is absorbed between the two.", "The transition across r²SCAN+U's least direct gap is forbidden or nearly so: its Kane energy 2|p|²/m is under 0.01 eV. The first transition at that point whose mean Kane energy is 1 eV or more lies 1.33 eV higher.", "Some polarisation reaches 1 per μm at 5.92 eV, and at 6.13 eV all of them do, a spread of 0.21 eV. By axis, it is first reached at 5.92 eV across c and 6.13 eV along c.", "Up to 13 eV, the mean ε₂, smoothed by 0.1 eV, has peaks of 1.9 at 6.7 eV, 2.6 at 7.5 eV and 3.5 at 10.9 eV."]}, "run_times": {"this_property": ["HSE06 single point with band energies (10 atoms, 3×3×3 k-mesh, bands at 5 k-points, spin-polarised): 13 s on 16 vCPUs (Intel Xeon).", "r²SCAN+U single point with independent-particle optics (10 atoms, 192 k-points, 48-point k-mesh for the optics, 97 bands, k·p interpolation between the k-points, spin-polarised): 63 s on 4 vCPUs (Intel Xeon).", "r²SCAN+U single point with independent-particle optics (10 atoms, 192 k-points, 1 k-point for the optics, 35 empty bands, spin-polarised): 19 s on 4 vCPUs (Intel Xeon).", "Together these used 8.9 vCPU-minutes."]}}